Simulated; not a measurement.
{"formula": "Eu3Al2P4", "space_group": "C2/c", "property": "surface energy and work function", "of": {"face": "(0 0 1)", "terminations": ["half a plane of Eu, with Al at 1.08 Å beneath it as cut", "half a plane of Eu, with Al at 1.08 Å beneath it as cut"]}, "method": {"name": "r²SCAN on a slab", "program": "dft", "known_error": "In our r²SCAN tests on four faces of Fe and Ni, work functions were 0.25 to 1.0 eV too low, and Fe's mean surface energy matched measurement; other magnets' are untested."}, "notes": ["The slab was started in the crystal's magnetic order, and no other was tried at the face.", "The surface stress is rough: in our test on one face of a metal, it went from 0.8 to 1.9 N/m with the mesh and the thickness.", "The moments are sizes, for each element's outermost atoms, however deep those lie. Each is within a sphere whose radius is about 0.4 of its atom's shortest bond, so a change in that bond at the face changes the value by that alone.", "The cut leaves half of one plane on each side, and a face that ends in a whole plane can have very different values.", "The cut breaks 10.8 Eu–P (2.93 to 3.37 Å), 3.1 Al–P (2.37 Å), 3.1 Eu–Eu (3.66 to 3.82 Å) and 1.5 Eu–Al (3.45 Å) bonds per nm², for the two new faces together.", "The slab's two sides end in the same planes, but their atoms may lie differently, so its energy and stress are their means, and any pair of numbers has one for each.", "The slab is bare and stoichiometric. A learned potential (PET-OMat) chose its cut and starting positions, from which r²SCAN relaxed it, with its middle held. A reconstruction may have been missed, and no other thickness was tried.", "The remaining notes are on the crystal's structure and ground state.", "r²SCAN can make the volume of a compound of divalent Eu 5% too small.", "r²SCAN can choose the wrong magnetic order in a metal."], "caution": "The crystal's structure or ground state is in some doubt; see the notes after the results.", "values": {"mean_surface_energy_J_per_m2": 0.76, "work_function_eV": [2.63, 2.67], "mean_tensile_surface_stress_averaged_over_directions_N_per_m": 0.3, "outer_atoms_move_out_from_slab_middle_A": [{"Eu": 0.05}, {"Eu": 0.04}], "moment_within_spheres_of_topmost_atoms_μB": [{"Eu": 6.87}, {"Eu": 6.87}], "their_moment_within_spheres_in_the_crystal_μB": [{"Eu": 6.77}, {"Eu": 6.77}]}, "structure": {"cell": {"a": 12.925, "b": 10.024, "c": 6.542, "beta": 90.12}, "sites": [["Eu", "4e", 0, 0.098, 0.25], ["Eu", "8f", 0.1204, 0.3708, 0.5351], ["Al", "8f", 0.2047, 0.1242, 0.9149], ["P", "8f", 0.1156, 0.3249, 0.025], ["P", "8f", 0.1584, 0.0827, 0.5698]], "relaxed_in": "r²SCAN", "starting_structure": "a calculated one from the Materials Project", "slab": {"atoms": 72, "thickness_A": 13.1, "surface_cell": {"a": 8.18, "b": 16.36, "gamma": 75.6}}}, "ground_state": {"method": "r²SCAN", "program": "dft", "energy_above_hull_meV_per_atom": 0, "magnetic_order": "ferromagnetic"}, "notes_on_the_results": {"notes": ["The slab has a gap of 0.15 eV, at whose middle the Fermi level is taken.", "Another cut of this face gives 0.78 J/m², as the mean of its two sides.", "The remaining notes are on the crystal's structure and ground state.", "r²SCAN puts europium's filled 4f states too high, which often closes a gap, and then makes its magnetic order unreliable. In that functional the crystal's electrons nearly fill whole bands, so the real one may well be a semiconductor."]}, "run_times": {"this_property": ["The learned potential PET-OMat, first guess at the structure, which DFT may not use (18 atoms): 10 s on 4 vCPUs (AMD EPYC).", "The learned potential PET-OMat, screening and relaxations of candidate slabs, 3 runs (at most 96 atoms): from 69 s (1 face) to 4.2 min (14 faces) on 16 vCPUs (AMD EPYC), summing to 6.8 min.", "r²SCAN relaxation in a fixed cell, 5 runs (spin-polarised, cell with vacuum): from 1.9 min (36 atoms, 30 k-points, 4 steps) to 11 min (72 atoms, 15 k-points, 6 steps) on 16 vCPUs (AMD EPYC), summing to 23 min.", "r²SCAN single point, 9 runs (spin-polarised): from 81 s (18 atoms, 490 k-points) to 9.3 min (72 atoms, 28 k-points, cell with vacuum) on 16 vCPUs (AMD EPYC), summing to 34 min.", "r²SCAN single point with band energies, 3 runs (spin-polarised, cell with vacuum): from 2.5 min (36 atoms, 63 k-points, bands at 20 k-points) to 14 min (72 atoms, 28 k-points, bands at 17 k-points) on 16 vCPUs (AMD EPYC), summing to 24 min.", "Together these used 23 vCPU-hours.", "These runs were for 5 cuts of its faces together."]}}